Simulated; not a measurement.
{"formula": "Ba2RhAu", "space_group": "P2_1/m", "property": "orbital make-up of the electronic states", "method": {"name": "r²SCAN, with Löwdin's projections of the states", "program": "our DFT code", "known_error": "In our tests on 61 crystals, our DFT code and VASP agreed within 0.05 eV on a centre and 1 point on a share nine times in ten, but another choice of orbitals often changes a share by 10 to 60% of itself, and typically moves a centre by 0.1 eV, or by 0.3 for an early metal's d and 0.7 for a metal's p."}, "notes": ["Our DFT code projects the states on free atoms' orbitals, made orthogonal by Löwdin's method, and our own script averages over energy, so counts and shares are approximate.", "A shell's centre is the mean energy of the middle 80% of its filled states, over all its element's atoms, and its marks are the means around their 10% and 90% points. Its count includes its share of the bonds, so a formally empty shell has one too.", "Energies are from the Fermi level, and states are counted down to −12 eV, or −17 for Ba 5p. A shell may have gaps between its marks, so its centre is a mean and needn't be a level. Weight in a distant band can pull a mark far out, and the centre too.", "Densities of states are of both spins, and are converged to about 5%, except beside narrow peaks and in dips. Those at the Fermi level are averaged over about 0.1 eV, so beside a steep edge they take in its tail.", "The rest of the states lies in shells that aren't named, such as most elements' outer s, or in no orbital, as between the atoms. Most metals' empty p shells aren't projected on, so their neighbours' counts and shares take in part of that weight.", "The empty d shell of Ba is projected on for the shares, and not for the counts.", "The d shell of Ba is wide enough to take in part of the neighbours' states, so its weight at the Fermi level can be too high.", "These states are calculated without spin–orbit coupling, which would split Au 5d and Ba 5p."], "structure": {"cell": {"a": 6.456, "b": 4.548, "c": 8.998, "beta": 111.62}, "sites": [["Ba", "2e", 0.1935, 0.25, 0.4191], ["Ba", "2e", 0.7199, 0.25, 0.942], ["Rh", "2e", 0.1522, 0.25, 0.7812], ["Au", "2e", 0.6387, 0.25, 0.2865]], "relaxed_in": "r²SCAN", "starting_structure": "a calculated one from the Alexandria database"}, "values": {"filled_shells": {"Ba 5p": {"electrons_per_atom": 6.0, "centre_eV": -13.6, "lower_mark_eV": -13.9, "upper_mark_eV": -13.3}, "Rh 4d": {"electrons_per_atom": 9.0, "centre_eV": -1.09, "lower_mark_eV": -2.1, "upper_mark_eV": -0.6}, "Au 5d": {"electrons_per_atom": 9.8, "centre_eV": -4.38, "lower_mark_eV": -4.6, "upper_mark_eV": -3.9}}, "states_at_the_fermi_level_per_eV_per_atom": 0.15, "mean_states_per_eV_per_atom_in_ranges_from_the_fermi_level": {"−1.5 to 0 eV": 1.81, "−0.3 to 0 eV": 0.32, "0 to 0.3 eV": 0.17, "0 to 1.5 eV": 0.56}, "shares_at_the_fermi_level_percent": {"Ba 5d": 36, "Rh 4d": 27, "Au 5d": 4, "the rest": 33}, "states_at_the_fermi_level_per_eV_per_atom_of_its_element": {"Ba 5d": 0.11, "Rh 4d": 0.17, "Au 5d": 0.022}}, "ground_state": {"method": "r²SCAN", "program": "our DFT code", "energy_above_hull_meV_per_atom": 25, "magnetic_order": "none"}, "notes_on_the_results": {"notes": ["Within 1.5 eV of the Fermi level the density of states, per eV and atom and averaged over about 0.1 eV, is highest (4.37) at −1.10 eV. It stays above half of that from −1.33 to −0.88 eV. Within 1.5 eV of the Fermi level it is lowest (0.11) at +0.05 eV."]}, "run_times": {"this_property": ["Our DFT code, r²SCAN single point with density of states, 2 runs (8 atoms, 240 k-points, 1,320-point k-mesh for the density of states): 31 to 39 s each on 16 vCPUs (AMD EPYC).", "Of these, the runs added for the analysis of the shells (methods run: r²SCAN) used 8.3 vCPU-minutes.", "Of these, the runs added for the analysis of the Fermi level (methods run: r²SCAN) used 10 vCPU-minutes.", "A calculation may also rest on runs that weren't added for it."]}}